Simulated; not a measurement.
{"step": "HCN* → CN* + H*", "face": "D0₂₃-ZrAl₃(110)", "about": "Part of a network of reactions for the thermal atomic layer deposition of ZrAl3 on itself. The slab was cut from the crystal at rev-vdW-DF2's lattice (a = 4.007, c = 17.296 Å), and is 8.6 Å thick, with its lowest 57% of atoms held and Al outermost. In rev-vdW-DF2 it had the lowest surface energy of 26 endings of 5 low-index faces that aren't polar, each in its smallest cell, at chemical potentials midway between those of the film's equilibria with its two neighbouring solids. In rev-vdW-DF2's tests of this slab with Cl, CO and an adatom, a finer k-mesh than the energies' moved an energy of adsorption by up to 0.03 eV (1.9%), a wider cell (where the site was the same) by 0.01 eV (0.7%), and more held layers by 0.05 eV (3.6%), where the percentages are of those energies' mean size. The film is taken to be this form of the crystal, though it may grow in another, or be amorphous.", "method": "Plane-wave PAW DFT in our DFT code. rev-vdW-DF2 made the structures and vibrations, from starts that learned potentials proposed, and r²SCAN+rVV10, optB88-vdW and RPBE are single points on those structures. optB88-vdW is close kin to rev-vdW-DF2, so their agreement shows little, and RPBE has no dispersion, so it binds large fragments too weakly. A star marks what is adsorbed. Each fragment is alone in its cell on a clean face, where a film that grows is crowded and rough. Energies are electronic, with no zero-point energy unless they say so. The slab is Al66Zr18, with its lowest 48 atoms held, in a cell of 1.47 nm² by 22.5 Å, with a dipole correction. Its k-mesh is 2×2 shifted for structures and 3×3 shifted for energies, which are extrapolated from a Gaussian smearing of 0.2 eV. Each energy had a search for lower electronic states. rev-vdW-DF2's also tested for a magnet, and the other methods have spin only where it found one. Wavenumbers are with the slab held still, so by the reduced mass the stretch of a bond to one of its atoms is too low, by up to about half where that atom is much the lighter. Reactants and products are each at their lowest found, and apart, from runs that aren't among those timed here. Free molecules and solids were relaxed in rev-vdW-DF2 too, in cells and meshes of their own, and each method has one cutoff for them and the slab. Atoms count as bonded within 1.22 times the sum of their covalent radii plus 0.1 Å, and hollows of different stacking aren't told apart.", "search": "The learned potential PET-MAD began 18 scans and 40 guesses with the bonds half made, and refined the lowest, which it also tried at 24 other places. Another learned potential climbed from 32 copies of the lowest tops. DFT tried 2 of the lowest paths, and a lower one may exist. Moves between sites and conformers are taken to be faster than the step. One calculator jumped between all these structures, which is the likely cause of any warning on its trajectory's energy.", "known_errors": ["Against 15 barriers of small molecules on Ru, Rh, Ir and NiAl, derived from measurements (three are those of functionals that match molecular beams, one of them RPBE), the mean absolute error was 0.41 eV (46% of the mean size) in rev-vdW-DF2, 0.50 (55%) in r²SCAN+rVV10, 0.35 (39%) in optB88-vdW and 0.16 (18%) in RPBE. On average rev-vdW-DF2 put the 7 from the gas 0.56 eV (77%) too low, the 5 splittings on the surface 0.29 eV (31%) too low and the 3 recombinations 0.28 eV (22%) too high. In rev-vdW-DF2, 29 differences between them of over 0.2 eV (0.87 on average) were 58% off, and 86% had the right sign. So rev-vdW-DF2 missed our pass mark (0.2 eV and 25%, with differences under 50% off and 85% right in sign). RPBE met it. Trends between faces are barely tested. No measured case had a halogen, a precursor or a large ligand, or was on Mo or a silicide.", "A random 162 steps were searched again on PET-MAD alone, about three times as hard and from another seed. In rev-vdW-DF2 its top was over 0.1 eV lower (about 14% of a typical barrier) in 24, and that much higher in 11. Only 10 of the lower ones were converged saddles that lead to the products, and those were at most 0.5 eV lower.", "As a test of the program alone, VASP made r²SCAN+rVV10 single points on the same structures for 1099 steps of smaller fragments without spin. Its barriers differed from our DFT code's by a mean 0.004 eV (0.6% of their mean size), and by at most 0.03."], "outcome": "The top is a saddle that was converged on DFT's forces, with a negative curvature along its mode. DFT relaxations from its two sides gave the structures before and after it. Those could stop at 0.05 eV/Å, so either may be a shelf and no true minimum.", "top_above_the_reactants_eV": {"rev-vdW-DF2": 1.09, "r²SCAN+rVV10": 1.15, "optB88-vdW": 1.07, "RPBE": 1.1, "range": "0.08 eV, 7% of their mean size (0.08 eV without RPBE)"}, "top_above_the_free_molecule_eV": {"rev-vdW-DF2": -0.78, "r²SCAN+rVV10": -0.74, "optB88-vdW": -0.79, "RPBE": -0.02, "range": "0.77 eV, 132% of their mean size (0.05 eV without RPBE)", "signs": "too near zero to tell"}, "reaction_energy_eV": {"rev-vdW-DF2": 0.35, "r²SCAN+rVV10": 0.22, "optB88-vdW": 0.27, "RPBE": 0.06, "range": "0.29 eV, 129% of their mean size (0.13 eV without RPBE)", "signs": "agree"}, "rates": {"about": "By transition-state theory, at kT/h over the highest in free energy of the top and the two sides, with no tunnelling, diffusion or count of equivalent paths. Where two fragments meet, a constant is per site, and is to be multiplied by both coverages. The adsorbate's atoms vibrate harmonically on a rigid slab, with imaginary modes and those under 50 cm⁻¹ raised to that, which understates the entropy of what is loosely bound.", "°C": [200, 300, 400], "forward": {"rev-vdW-DF2_zero_point_change_to_the_top_eV": -0.15, "rev-vdW-DF2_prefactor_over_the_top_at_300_°C_per_s": "1.6e+13", "log10_rate_constant_per_s": {"rev-vdW-DF2": [3.1, 5.0, 6.3], "r²SCAN+rVV10": [2.5, 4.4, 5.8], "optB88-vdW": [3.4, 5.1, 6.4], "RPBE": [3.1, 4.9, 6.2], "range": [0.9, 0.7, 0.6], "range_without_RPBE": [0.9, 0.7, 0.6]}}, "backward": {"rev-vdW-DF2_zero_point_change_to_the_top_eV": -0.04, "rev-vdW-DF2_prefactor_over_the_top_at_300_°C_per_s": "2.5e+12", "log10_rate_constant_per_s": {"rev-vdW-DF2": [4.9, 6.2, 7.2], "r²SCAN+rVV10": [2.9, 4.6, 5.8], "optB88-vdW": [4.4, 5.8, 6.8], "RPBE": [1.8, 3.7, 5.0], "range": [3.1, 2.5, 2.2], "range_without_RPBE": [2.0, 1.6, 1.4]}}, "from_the_gas": {"about": "Of an ideal gas that is trapped at every collision, and then either leaves or takes this step, on 15 sites a nm².", "collisions_per_site_and_s_at_10_Pa": [16000.0, 14000.0, 13000.0], "log10_chance_per_collision": {"rev-vdW-DF2": [0.0, 0.0, 0.0], "r²SCAN+rVV10": [0.0, 0.0, 0.0], "optB88-vdW": [0.0, 0.0, 0.0], "RPBE": [-2.4, -2.6, -2.7], "range": [2.4, 2.6, 2.7], "range_without_RPBE": [0.0, 0.0, 0.0]}}}, "in_rev-vdW-DF2": {"apart": {"HCN*": "C to 2 Al and 1 Zr; N to 2 Al and 1 Zr", "CN*": "C to 2 Al; N to 1 Al", "H*": "H to 2 Al"}, "along_the_path": {"before": {"eV_against_the_top_on_the_structures_mesh": -1.11, "parting_C1–H2_Å": 1.11, "bonded": "C to 2 Al and 1 Zr; N to 2 Al and 1 Zr"}, "top": {"eV_against_the_top_on_the_structures_mesh": 0.0, "parting_C1–H2_Å": 1.97, "bonded": "C to 2 Al and 1 Zr; H to 1 Al; N to 2 Al and 1 Zr"}, "after": {"eV_against_the_top_on_the_structures_mesh": -0.62, "parting_C1–H2_Å": 3.33, "bonded": "C to 2 Al and 1 Zr; H to 2 Al; N to 2 Al and 1 Zr"}}, "at_the_top": {"bonds_to_the_slab_Å": {"C1–Al(s)": [2.05, 2.5], "C1–Zr(s)": [2.32], "H2–Al(s)": [1.67], "N3–Al(s)": [1.98, 2.02], "N3–Zr(s)": [2.4]}, "own_bonds_Å": {"C1–N3": 1.33}, "bader_charge_e": -2.7, "bader_charges_e": {"C1": -0.38, "H2": -0.55, "N3": -1.77}, "work_function_eV": {"clean": 4.21, "with_it": 4.39}, "d_band_centre_of_the_bonded_atoms_when_clean_eV": 1.24, "largest_move_of_a_slab_atom_Å": 0.26, "wavenumbers_cm-1": "671i 248 323 352 429 456 522 1157 1546", "structure_Å": "C1 0.00 0.00 0.71; H2 1.71 0.39 1.60; N3 -0.78 1.07 0.58; Zr(s) 0.05 0.39 -1.58; Al(s) 2.43 0.00 0.15; Al(s) 0.42 -1.94 0.18; Al(s) -2.58 0.81 -0.22; Al(s) -0.42 2.90 -0.20"}}, "notes": ["No barrier was sought between the gas and its adsorbed state."], "run_times": ["a search for a fragment's poses with the learned potential PET-MAD (87 atoms): 182 s on 16 vCPUs (Intel Xeon).", "a search for a step's saddles with the learned potential PET-MAD (87 atoms): 682 s on 16 vCPUs (Intel Xeon).", "rev-vdW-DF2 search for a saddle and its ends in our DFT code, with the learned potential PET-MAD choosing the steps (87 atoms): 720 s on 16 vCPUs (Intel Xeon).", "rev-vdW-DF2 relaxation of a slab in our DFT code (84 atoms): 34 s on 16 vCPUs (Intel Xeon).", "rev-vdW-DF2 single point on a slab in our DFT code, with a search for lower electronic states, 3 runs (84 to 87 atoms): 20 to 535 s each on 16 vCPUs (AMD EPYC, Intel Xeon).", "r²SCAN+rVV10 single point on a slab in our DFT code, with a search for lower electronic states, 2 runs (84 to 87 atoms): 74 to 126 s each on 16 vCPUs (AMD EPYC, Intel Xeon).", "optB88-vdW single point on a slab in our DFT code, with a search for lower electronic states, 2 runs (84 to 87 atoms): 52 to 95 s each on 16 vCPUs (Intel Xeon).", "RPBE single point on a slab in our DFT code, with a search for lower electronic states, 2 runs (84 to 87 atoms): 25 to 45 s each on 16 vCPUs (AMD EPYC).", "searches for saddles and their ends with a learned potential, and not DFT (87 atoms): 17 s on one shared H100.", "rev-vdW-DF2 force constants of an adsorbate by finite differences in our DFT code (87 atoms): 302 s on 16 vCPUs (AMD EPYC)."]}